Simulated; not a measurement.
{"formula": "Mn3O2(BO3)", "space_group": "Pbam", "property": "band gap and magnetic moments under pressure", "method": {"name": "r²SCAN+U (U = 1.7 eV on Mn), from cells of slightly less and more volume with the shape and atoms relaxed, at 0 K", "program": "dft", "known_error": "In our tests of r²SCAN on nine mostly stiff crystals without moments, the gap's dE/d ln V was on average 1.0 eV from the measured one and its dE/dP 7 meV per GPa, though a soft crystal's error per GPa can be many times that, and those tests say nothing of a magnet's slopes."}, "notes": ["The remaining notes are on the crystal's structure and ground state.", "In our tests on oxides of divalent Mn or Ni, the gap in r²SCAN with a U was mostly too narrow, by up to 1.8 eV.", "r²SCAN+U can choose the wrong magnetic order, or give one to a crystal that really has none."], "caution": "Some of these results are doubtful; see the notes after them.", "structure": {"cell": {"a": 9.496, "b": 12.916, "c": 3.029}, "sites": [["Mn", "2a", 0, 0, 0], ["Mn", "2d", 0, 0.5, 0.5], ["Mn", "4g", 0.2446, 0.386, 0], ["Mn", "4h", 0.0037, 0.2263, 0.5], ["B", "4g", 0.2261, 0.6386, 0], ["O", "4g", 0.1275, 0.1392, 0], ["O", "4g", 0.153, 0.7314, 0], ["O", "4g", 0.1536, 0.5465, 0], ["O", "4h", 0.1192, 0.359, 0.5], ["O", "4h", 0.121, 0.9199, 0.5]], "relaxed_in": "r²SCAN+U (U = 1.7 eV on Mn)", "starting_structure": "a measured one from the Crystallography Open Database"}, "values": {"gap_slope_with_pressure_meV_per_GPa": 6.6, "gap_slope_with_log_volume_eV": -1.07, "least_direct_gap_slope_with_log_volume_eV": -0.86, "log_moment_slope_with_log_volume": 0.17, "hydrostatic_bulk_modulus_GPa": 161}, "ground_state": {"method": "r²SCAN+U", "program": "dft", "energy_above_hull_meV_per_atom": 0, "band_gap_eV": 0.67, "magnetic_order": "antiferromagnetic"}, "notes_on_the_results": {"notes": ["With 2% less and more volume (steps of 0.02 in ln V), and the shape and atoms relaxed, in the same magnetic order, the pressure changes by +3.36 and −3.08 GPa, which is a bulk modulus of 161 GPa. Each 1% of volume changes a by 0.25%, b by 0.31% and c by 0.44%.", "The r²SCAN+U gap changes by +21 meV when squeezed and by −22 meV when stretched, so dE/d ln V is −1.07 eV and dE/dP is 6.6 meV per GPa.", "The least direct gap changes by +18 meV when squeezed and by −17 meV when stretched, so its dE/d ln V is −0.86 eV and its dE/dP is 5.4 meV per GPa.", "The integral of the spin density's size, which is 1.53 μB per atom, changes by −0.33% when squeezed and by +0.33% when stretched, so d ln m/d ln V is 0.17.", "A slope of under 1 eV in the volume is within the method's error, so even its sign is unsure.", "The remaining notes are on the crystal's structure and ground state.", "Its volume ends 6% larger than in the measured structure from which it began, which is beyond the usual error.", "In its magnetic order, a distortion shifts atoms by up to 0.06 Å, which is averaged out in the structure that is given."]}, "run_times": {"this_property": ["r²SCAN+U relaxation in a fixed cell, 8 runs (72 atoms, 48 k-points, spin-polarised): from 3.7 min (2 steps) to 11 min (7 steps) on 16 vCPUs (AMD EPYC), summing to 59 min.", "r²SCAN+U single point with band energies, 3 runs (72 atoms, 48 k-points, bands at 71 k-points, spin-polarised): 4.1 to 5.8 min each on 16 vCPUs (AMD EPYC), summing to 15 min.", "Together these used 20 vCPU-hours."]}}